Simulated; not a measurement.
{"formula": "Cu2CdSiS4", "space_group": "Pmn2_1", "property": "vacancy", "of": {"defect": "S vacancy", "site": ["S", "2a", 0, 0.7086, 0.3361], "charge": 0}, "method": {"name": "r²SCAN supercell, relaxed in a fixed cell", "program": "dft", "known_error": "In 25 pure metals the vacancy's energy was 0.3 eV from the measured one on average and up to 1.1 eV off, and five vacancies other than O's in compounds with a gap were 0.2 to 1.1 eV too low; no alloy or metallic compound was checked, and of magnetic compounds only two oxides, whose O vacancies were 0.3 and 0.9 eV too high."}, "notes": ["It is in a supercell of 64 atoms that repeats every 11.8 Å.", "In the compound the chemical potential of S is at most its element's, and wherever it is lower, the vacancy costs less by as much.", "Only the neutral defect was calculated, though in a crystal with a gap a charged one may cost less.", "An element's sites are numbered in the order in which the structure lists them.", "The remaining notes are on the crystal's structure and ground state.", "r²SCAN puts Cu's and Ag's filled d levels too high, so such a compound's gap is typically 0.6 to 1.1 eV too narrow, and can close."], "values": {"formation_energy_with_its_atom_put_in_its_element_eV": 2.78, "the_same_with_no_atom_moved_eV": 3.79, "element_as": "orthorhombic S₈ (space group Fddd)", "change_of_net_moment_muB": 0.0}, "structure": {"cell": {"a": 7.611, "b": 6.44, "c": 6.239}, "sites": [["Cu", "4b", 0.2484, 0.1752, 0], ["Cd", "2a", 0, 0.3468, 0.4969], ["Si", "2a", 0, 0.6809, 0.9934], ["S", "2a", 0, 0.359, 0.9042], ["S", "2a", 0, 0.7086, 0.3361], ["S", "4b", 0.2238, 0.8405, 0.8653]], "relaxed_in": "r²SCAN", "starting_structure": "a calculated one from the Materials Project"}, "ground_state": {"method": "r²SCAN", "program": "dft", "energy_above_hull_meV_per_atom": 0, "magnetic_order": "none"}, "notes_on_the_results": {"notes": ["Of the sites that DFT relaxed, the cheapest is S2.", "Relaxing moves the nearest atoms: 1 Si by 0.20 Å inwards; 2 Cu by 0.39 Å outwards on average; 1 Cd by 0.96 Å inwards. The only distance that shortens by 0.4 Å or more, to under 3.6 Å, is Cd–Si, from 3.81 to 2.75 Å.", "The crystal's gap in r²SCAN is 1.44 eV, and the vacancy leaves no level deep in it, and no free electrons or holes. Its filled levels lie in the valence band or near it, so any electrons that it frees lie that low, which doesn't rule out a deep donor.", "A learned potential (PET-OMat) gave DFT its first guesses. It also pushed the atoms around this vacancy to look for other minima, and the lowest that it reached in that way led DFT to a higher form. From the undistorted crystal, DFT reached the same energy. Also relaxed: S1 from its first guess, at the same energy (its largest move is Cd's 0.79 Å and its shortest new contact is Cd–Si at 2.73 Å); S3 from its first guess, 0.13 eV higher (its largest move is Cd's 0.82 Å and its shortest new contact is Cd–Si at 2.72 Å); S1 from a pushed guess, 0.19 eV higher (its largest move is Cu's 1.04 Å and its shortest new contact is Cu–Si at 2.42 Å); S2 from a pushed guess, 0.27 eV higher; S3 from a pushed guess, 0.28 eV higher."]}, "run_times": {"this_property": ["The learned potential PET-OMat, relaxations of a supercell with a vacancy (63 atoms, 3 defect positions): 46 s on 16 vCPUs (AMD EPYC).", "r²SCAN relaxation in a fixed cell, 10 runs (8 k-points): from 28 s (63 atoms, 5 steps) to 64 s (63 atoms, 9 steps) on 16 vCPUs (AMD EPYC), summing to 7.5 min.", "r²SCAN single point, 24 runs (63 atoms): from 17 s (8 k-points) to 70 s (8 k-points, spin-polarised) on 16 vCPUs (AMD EPYC), summing to 16 min.", "r²SCAN single point, 2 runs (16 atoms): 10 s (32 k-points) and 16 s (64 k-points) on 4 vCPUs (AMD EPYC).", "Together these used 6.5 vCPU-hours.", "Its runs, timed or not, include those on the perfect crystal, but not any shared ones behind its element's energy."]}}